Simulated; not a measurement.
{"formula": "FrRb2Sb", "space_group": "Fm-3m", "property": "Mössbauer parameters", "of": {"nucleus": "121Sb"}, "method": {"name": "r²SCAN+rVV10", "program": "dft", "known_error": "In our tests its isomer shifts missed 16 measured ones by 0.5 mm/s on average, and its quadrupole couplings missed 83 measured ones of various elements, three of them Sb's, by 10% in the median."}, "notes": ["The parameters are for atoms at rest. Velocities are for the γ ray of 37.13 keV.", "The isomer shift is against InSb, from the density at the nucleus by a straight line that is fitted to the measured shifts of 16 sites. In our tests that line put InSb itself at +0.47 mm/s, and not at zero. How well it ranks similar crystals hasn't been tested.", "The values leave out spin–orbit coupling.", "The remaining notes are on the crystal's structure and ground state.", "Nearly all the compounds of Fr from which the hull is built are copies of like elements' compounds, so a missing competing phase is likelier than usual.", "Without spin–orbit coupling, a narrow gap in r²SCAN+rVV10 of a compound of Sb, Te, Hg or Tl can be too wide as well as too narrow.", "With spin–orbit coupling a gap in r²SCAN+rVV10 is usually too narrow, so it needn't be nearer the real one than the gap without."], "structure": {"cell": {"a": 8.884}, "sites": [["Fr", "4a", 0, 0, 0], ["Rb", "8c", 0.25, 0.25, 0.25], ["Sb", "4b", 0.5, 0.5, 0.5]], "relaxed_in": "r²SCAN+rVV10", "starting_structure": "a guess, made by putting other elements into another crystal's structure, with its cell estimated from like compounds, by learned potentials and a fit to DFT's volumes"}, "values": {"sites": {"Sb": {"isomer_shift_mm_per_s": 0.92, "quadrupole_coupling_mm_per_s": 0}}}, "ground_state": {"method": "r²SCAN+rVV10", "program": "dft", "energy_above_hull_meV_per_atom": 0, "magnetic_order": "none"}, "notes_on_the_results": {"notes": ["By Löwdin's projections, Sb's valence shell holds 1.80 s and 4.81 p electrons. These counts move charge from anions to cations, so they compare only between sites with like neighbours, and to about 0.03 electron. In a few test crystals an s electron was worth about −19 mm/s of shift, and a p electron +1."]}, "run_times": {"this_property": ["r²SCAN+rVV10 single point with electric field gradients (4 atoms, 6×6×6 k-mesh): 13 s on 4 vCPUs (Intel Xeon).", "r²SCAN+rVV10 single point (4 atoms, 6×6×6 k-mesh): 16 s on 4 vCPUs (Intel Xeon).", "Together these used 1.9 vCPU-minutes."]}}